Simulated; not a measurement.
{"formula": "La2SnBr8", "space_group": "C2/m", "property": "electric field gradients and quadrupole couplings", "method": {"name": "r²SCAN+rVV10", "program": "dft", "known_error": "In our tests on 74 crystals, 83 quadrupole couplings of various elements lay typically 10% from the measured ones, and within 25% four times in five, though small ones can be far off."}, "notes": ["The gradients are for atoms at rest. Vzz is the tensor's principal value of largest size. A coupling is the size of eQVzz/h, for the isotope's tabulated quadrupole moment Q (Stone, IAEA, INDC(NDS)-0833, 2021). A site's number counts its element's sites in the structure's order.", "Spin–orbit coupling is left out, which can move the gradients at and beside Sn. In our tests it moved some heavy elements' by next to nothing, and Bi's in Bi₂Se₃ by over half.", "The remaining notes are on the crystal's structure and ground state.", "The gap of a halide in r²SCAN+rVV10 is typically 25 to 35% too narrow, by our tests."], "caution": "Some of these results are doubtful; see the notes after them.", "structure": {"cell": {"a": 21.644, "b": 4.271, "c": 7.728, "beta": 90.85}, "sites": [["La", "4i", 0.3395, 0, 0.6716], ["Sn", "2a", 0, 0, 0], ["Br", "4i", 0.1084, 0, 0.5445], ["Br", "4i", 0.1385, 0, 0.0383], ["Br", "4i", 0.264, 0, 0.3126], ["Br", "4i", 0.4824, 0, 0.7404]], "relaxed_in": "r²SCAN+rVV10", "starting_structure": "a calculated one from the Alexandria database"}, "values": {"sites": {"La": {"Vzz_1e21_V_per_m2": -6.26, "asymmetry": 0.46, "isotope": "139La", "quadrupole_coupling_size_MHz": 31.2, "highest_NQR_line_MHz": 6.54}, "Sn": {"Vzz_1e21_V_per_m2": 6.13, "asymmetry": 0.17}, "Br1": {"Vzz_1e21_V_per_m2": -13.5, "asymmetry": 0.01, "Vzz_axis": "at 88° to its shortest bond (to La)", "isotope": "79Br", "quadrupole_coupling_size_MHz": 101, "highest_NQR_line_MHz": 50.3}, "Br2": {"Vzz_1e21_V_per_m2": -4.23, "asymmetry": 0.86, "Vzz_axis": "at 62° to its shortest bond (to Sn)", "isotope": "79Br", "quadrupole_coupling_size_MHz": 31.6, "highest_NQR_line_MHz": 17.6}, "Br3": {"Vzz_1e21_V_per_m2": -5.4, "asymmetry": 0.45, "Vzz_axis": "at 72° to its shortest bond (to La)", "isotope": "79Br", "quadrupole_coupling_size_MHz": 40.3, "highest_NQR_line_MHz": 20.8}, "Br4": {"Vzz_1e21_V_per_m2": -7.33, "asymmetry": 0.49, "Vzz_axis": "at 70° to its shortest bond (to Sn)", "isotope": "79Br", "quadrupole_coupling_size_MHz": 54.7, "highest_NQR_line_MHz": 28.4}}}, "ground_state": {"method": "r²SCAN+rVV10", "program": "dft", "energy_above_hull_meV_per_atom": 45, "magnetic_order": "none"}, "notes_on_the_results": {"notes": ["By Löwdin's projections, Br1's p orbital along the axis of Vzz holds 1.87 electrons, and the two across it 1.74 each on average; Br3's p orbital along the axis of Vzz holds 1.84 electrons, and the two across it 1.77 each on average; Br4's p orbital along the axis of Vzz holds 1.84 electrons, and the two across it 1.75 each on average. These counts move charge from anions to cations, so they compare only between sites with like neighbours, and to about 0.03 electron. In our tests an imbalance of under 0.2 electron followed the gradient poorly.", "Where the asymmetry is near 1, Vzz's sign and axis say little."]}, "run_times": {"this_property": ["r²SCAN+rVV10 single point with electric field gradients (11 atoms, 135 k-points): 8 s on 16 vCPUs (Intel Xeon).", "r²SCAN+rVV10 single point (11 atoms, 135 k-points): 16 s on 16 vCPUs (Intel Xeon).", "Together these used 6.4 vCPU-minutes."]}}